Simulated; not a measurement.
{"series": "A free film of polar orthorhombic (Pca2₁) HfO2 with (111) faces, 3 layers of cations thick, at its crystal's own lattice, with 4 × (H2O taken up) on each face of the cell", "what_changes": "what cancels the polarisation's bound charge", "about": "These values are gathered from the members' own records, and the series may have further members that aren't given here. A pair of members is compared in the methods that have both. The methods disagree on it if two put it in opposite orders, each by more than any stated margin, and it's otherwise too close to tell if one is within that margin. Signs are counted likewise. A percentage is null where the mean size is within the margin. Agreement between methods doesn't show that they're right.", "quantities": [{"quantity": "the film's energy over the compound's usual crystal, against free H2O at 0 K, in meV per cation", "methods_and_checks": [{"for": ["nothing"], "about": "Single points, in VASP unless another code is named, on r²SCAN+rVV10 structures that the learned potential PET-MAD searched, at 0 K with static nuclei. One-shot HSE06 is HSE06's energy and levels on r²SCAN+rVV10's orbitals, without self-consistency. r²SCAN+rVV10's adsorption energies of water, with no vibrations, against 10 heats measured on oxides' powders: 39% off on average (our mark is 25%), and 10 are too large in size; the changes between them are 59% off (mark 50%), and 26 of 33 go the right way. This missed our marks. r²SCAN+rVV10's adsorption energies of water and ammonia, with no vibrations, against 6 from thermal desorption off single faces of TiO2 and MgO: 24% off on average (our mark is 25%), and 5 are too large in size; the changes between them are 40% off (mark 50%), and 6 of 6 go the right way. This met our marks. r²SCAN+rVV10's surface energies with water, against 7 measured on powders: 62% off on average (our mark is 25%), and 0 are too large in size; the changes between them are 92% off (mark 50%), and 13 of 17 go the right way. This missed our marks. A search with twice the effort, from another seed, found a lower form, by over 0.02 J/m², in 3 of 34 films with an ending or moved ions that keep their phase. The largest gain was 0.09 J/m², or 8% of their mean surface energy. The records give the forms so found, but a film with no such start may have missed as much."}, {"for": ["1 × (H⁺ taken off on the polarisation's positive face and H⁺ added on its negative one)"], "about": "Single points, in VASP unless another code is named, on r²SCAN+rVV10 structures that the learned potential PET-MAD searched, at 0 K with static nuclei. One-shot HSE06 is HSE06's energy and levels on r²SCAN+rVV10's orbitals, without self-consistency. It hasn't been checked against measurements. A search with twice the effort, from another seed, found a lower form, by over 0.02 J/m², in 3 of 34 films with an ending or moved ions that keep their phase. The largest gain was 0.09 J/m², or 8% of their mean surface energy. The records give the forms so found, but a film with no such start may have missed as much."}], "members": [{"member": "nothing", "note": "Its faces have over 11 μC/cm² of uncancelled charge. Some of its molecules are on no cation, and its levels depend on how those are turned, so they aren't compared.", "r²SCAN+rVV10": -62.8, "r²SCAN": -63.6, "PBEsol": -97.1, "LDA": -263.4, "one-shot HSE06": 3.5, "HSE06": 0.2}, {"member": "1 × (H⁺ taken off on the polarisation's positive face and H⁺ added on its negative one)", "note": "The first empty level of the film lies so near the vacuum's that it may be a state of the vacuum. Some of its molecules are on no cation, and its levels depend on how those are turned, so they aren't compared.", "r²SCAN+rVV10": -98.1, "r²SCAN": -97.2, "PBEsol": -136.9, "LDA": -303.4, "one-shot HSE06": -24.5, "HSE06": -27.3}], "agreement": {"margin": 3.0, "all methods": {"on_each_member's_sign": {"agree": 1, "disagree": 1}, "on_each_pair's_order": {"agree": 1, "disagree": 0}}, "r²SCAN against r²SCAN+rVV10": {"on_each_member's_sign": {"agree": 2, "disagree": 0}, "on_each_pair's_order": {"agree": 1, "disagree": 0}, "mean_difference": 0.05, "mean_absolute_difference_as_percent_of_the_mean_size": 1.1, "mean_absolute_difference_in_changes_between_members_as_percent_of_their_mean_size": 4.8}, "PBEsol against r²SCAN+rVV10": {"on_each_member's_sign": {"agree": 2, "disagree": 0}, "on_each_pair's_order": {"agree": 1, "disagree": 0}, "mean_difference": -36.6, "mean_absolute_difference_as_percent_of_the_mean_size": 45.4, "mean_absolute_difference_in_changes_between_members_as_percent_of_their_mean_size": 12.7}, "LDA against r²SCAN+rVV10": {"on_each_member's_sign": {"agree": 2, "disagree": 0}, "on_each_pair's_order": {"agree": 1, "disagree": 0}, "mean_difference": -203.0, "mean_absolute_difference_as_percent_of_the_mean_size": 252.3, "mean_absolute_difference_in_changes_between_members_as_percent_of_their_mean_size": 13.3}, "one-shot HSE06 against r²SCAN+rVV10": {"on_each_member's_sign": {"agree": 1, "disagree": 1}, "on_each_pair's_order": {"agree": 1, "disagree": 0}, "mean_difference": 69.9, "mean_absolute_difference_as_percent_of_the_mean_size": 86.9, "mean_absolute_difference_in_changes_between_members_as_percent_of_their_mean_size": 20.7}, "HSE06 against r²SCAN+rVV10": {"on_each_member's_sign": {"agree": 1, "disagree": 0, "too_close_to_tell": 1}, "on_each_pair's_order": {"agree": 1, "disagree": 0}, "mean_difference": 66.9, "mean_absolute_difference_as_percent_of_the_mean_size": 83.2, "mean_absolute_difference_in_changes_between_members_as_percent_of_their_mean_size": 22.1}}}, {"quantity": "the polar shift in the film's middle, as a percentage of the crystal's", "methods_and_checks": ["Single points, in VASP unless another code is named, on r²SCAN+rVV10 structures that the learned potential PET-MAD searched, at 0 K with static nuclei. One-shot HSE06 is HSE06's energy and levels on r²SCAN+rVV10's orbitals, without self-consistency. It hasn't been checked against measurements. A search with twice the effort, from another seed, found a lower form, by over 0.02 J/m², in 3 of 34 films with an ending or moved ions that keep their phase. The largest gain was 0.09 J/m², or 8% of their mean surface energy. The records give the forms so found, but a film with no such start may have missed as much. With hydrogen on the faces, the levels depend on which of several nearly tied arrangements is lowest. In 33 of our first 94 watered films with several forms, those within 0.1 eV of each other differed by over 0.5 eV in the vacuum's step, and by up to 1.9 eV, or 30% of an ionisation energy."], "members": [{"member": "nothing", "note": "Its faces have over 11 μC/cm² of uncancelled charge. Some of its molecules are on no cation, and its levels depend on how those are turned, so they aren't compared.", "r²SCAN+rVV10": 71.0}, {"member": "1 × (H⁺ taken off on the polarisation's positive face and H⁺ added on its negative one)", "note": "The first empty level of the film lies so near the vacuum's that it may be a state of the vacuum. Some of its molecules are on no cation, and its levels depend on how those are turned, so they aren't compared.", "r²SCAN+rVV10": 99.0}]}]}